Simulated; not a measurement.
{"formula": "Hf3TiN", "space_group": "C2/m", "property": "relaxed structure and formation energy", "method": {"name": "r²SCAN", "program": "dft", "known_error": "On compounds other than oxides and halides in our tests, it missed measured formation enthalpies by 0.06 eV per atom and volumes by 1.6% on average. Its competing phases and elements may have used any of our builds. Put on one zero, their energies agreed within 0.13 meV per atom in nine of ten, but about one magnetic run in fifty ended in another state."}, "notes": ["A learned potential took the relaxation's first steps, and DFT finished it. No distortion of lower symmetry was looked for, except any that an order of spins or orbitals brings, so the crystal may be unstable against one.", "The values with spin–orbit coupling rest on a further run, with no atom moved. All the others leave it out.", "The hull is built from a list of measured and predicted phases of these elements, in the same method. Most of those were relaxed by a learned potential and then loosely by DFT, which in a few left the potential's cell as it was.", "In our tests the cohesive energies of 22 transition metals missed by 0.4 eV per atom on average, and a compound carries its elements' errors in proportion.", "The states at the Fermi level are averaged over about 0.1 eV.", "A label such as Hf1 counts that element's sites, in the structure's order.", "The formation energy is relative to hcp Hf, ω-Ti (lower in r²SCAN than its usual form) and N₂ molecules.", "Our list of phases has no other structure of this formula, so none was compared."], "structure": {"cell": {"a": 7.312, "b": 9.829, "c": 5.978, "beta": 124.88}, "sites": [["Hf", "4i", 0.0684, 0, 0.3041], ["Hf", "8j", 0.2487, 0.2266, 0.7511], ["Ti", "4i", 0.4387, 0, 0.1839], ["N", "4i", 0.2558, 0, 0.7565]], "relaxed_in": "r²SCAN", "before_relaxation": {"source": "a calculated one from the Alexandria database", "space_group": "C2/m", "cell": {"a": 7.383, "b": 9.82, "c": 5.995, "beta": 125.21}, "sites": [["Hf", "4i", 0.0662, 0, 0.3028], ["Hf", "8j", 0.2492, 0.2272, 0.7514], ["Ti", "4i", 0.4407, 0, 0.1855], ["N", "4i", 0.2547, 0, 0.7555]]}}, "values": {"formation_energy_eV_per_atom": -0.782, "energy_above_hull_meV_per_atom": 90, "cohesive_energy_eV_per_atom": 6.49, "band_gap_eV": 0.0, "states_at_fermi_level_per_eV_per_atom": 0.96, "unenhanced_sommerfeld_coefficient_mJ_per_K2_per_mol_of_atoms": 2.27, "density_g_per_cm3": 11.26, "volume_Å3_per_atom": 17.62, "magnetic_order": "none", "formation_energy_with_spin_orbit_eV_per_atom": -0.782, "band_gap_with_spin_orbit_eV": 0.0, "states_at_fermi_level_with_spin_orbit_per_eV_per_atom": 0.96, "dimensions_of_bonding": 3, "is_polar": false, "nearest_neighbours_Å": {"Ti–N": 2.05, "Hf–N": 2.18}, "neighbours": {"Hf1": "2 N at 2.18 and 2.23 Å (93° apart), 8 Hf at 3.03 to 3.17 Å and 3 Ti (1 at 3.12, 1 at 3.14 and 1 at 3.17 Å)", "Hf2": "1 N at 2.23 Å, 9 Hf (7 at 3.00 to 3.14 and 2 at 3.68 Å) and 3 Ti (1 at 3.05, 1 at 3.08 and 1 at 3.14 Å)", "Ti": "2 N at 2.05 and 2.10 Å (95° apart), 2 Ti at 2.81 and 3.35 Å and 9 Hf at 3.05 to 3.17 Å", "N": "2 Ti at 2.05 and 2.10 Å and 4 Hf (1 at 2.18 and 3 at 2.23 Å) [NTi₂Hf₄ octahedron, angles 85 to 94°]"}, "lowest_mixture_of_other_formulas": [{"formula": "Hf6N", "space_group": "P-31c", "share_of_atoms": 0.467, "formation_energy_eV_per_atom": -0.611, "structure_is_from": "OQMD"}, {"formula": "HfTi2N", "space_group": "Cmmm", "share_of_atoms": 0.4, "formation_energy_eV_per_atom": -1.117, "structure_is_from": "OQMD"}, {"formula": "Hf3N", "space_group": "P6_322", "share_of_atoms": 0.133, "formation_energy_eV_per_atom": -1.051, "structure_is_from": "Alexandria"}], "energy_above_that_mixture_meV_per_atom": 90}, "notes_on_the_results": {"notes": ["No lower state came from starting with parallel or opposed spins."]}, "run_times": {"relaxation_and_ground_state": ["The learned potential PET-MAD, first guess at the structure, which DFT may not use (10 atoms): 13 s on 4 vCPUs (AMD EPYC).", "r²SCAN single point, 16 runs: from 20 s (10 atoms, 192 k-points, light settings) to 2.2 min (20 atoms, 96 k-points, spin-polarised, light settings) on 4 vCPUs, summing to 18 min.", "r²SCAN single point, 2 runs (10 atoms, 192 k-points, spin-polarised, light settings): 9 to 43 s each on 16 vCPUs.", "r²SCAN relaxation (10 atoms, 200 k-points, 5 steps): 39 s on 4 vCPUs (Intel Xeon Platinum 8488C).", "r²SCAN single point with band energies (10 atoms, 256 k-points, bands at 400 k-points): 48 s on 4 vCPUs (Intel Xeon 6975P-C).", "r²SCAN single point with density of states (10 atoms, 105 k-points, 840-point k-mesh for the density of states): 45 s on 4 vCPUs (Intel Xeon Platinum 8488C).", "r²SCAN+SOC single point with density of states (10 atoms, 105 k-points, 840-point k-mesh for the density of states): 4 s on one H100 GPU.", "Together these used 94 vCPU-minutes and 4 s of an H100."]}}